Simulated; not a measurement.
{"formula": "Na2ThUN4", "space_group": "P2/m", "property": "Bader charges", "method": {"name": "r²SCAN, with Bader's analysis of the density", "program": "our DFT code", "known_error": "In our tests on over 100 crystals, our DFT code's and VASP's mean charges of an element differed by 0.01 e in the median, and by about 0.3 e at most, in perchlorates, where our DFT code's match a calculation with all the electrons."}, "notes": ["A Bader charge is not an oxidation state: in a salt it's usually smaller, and in an alloy it also counts how the atoms share the space.", "Our own script averages the atoms' charges, and gives any maximum of the density on a bond between two like atoms of a non-metal or metalloid to those atoms.", "The values leave out spin–orbit coupling.", "The remaining notes are on the crystal's structure and ground state.", "In our tests against measurement, r²SCAN bound U₂N₃ too strongly, by 0.12 to 0.15 eV per atom, though it had UN's formation energy right.", "The gap in r²SCAN is typically 20 to 30% too narrow, by our tests.", "With spin–orbit coupling a gap in r²SCAN is usually too narrow, so it needn't be nearer the real one than the gap without."], "values": {"mean_charges_e": {"Na": 0.84, "Th": 2.36, "U": 2.46, "N": -1.63}, "mean_basin_volumes_Å3": {"Na": 9.3, "Th": 19.7, "U": 16.1, "N": 17.9}}, "structure": {"cell": {"a": 5.995, "b": 3.605, "c": 6.207, "beta": 110.2}, "sites": [["Na", "1a", 0, 0, 0], ["Na", "1f", 0, 0.5, 0.5], ["Th", "1e", 0.5, 0.5, 0], ["U", "1g", 0.5, 0, 0.5], ["N", "2m", 0.3174, 0, 0.7366], ["N", "2n", 0.3122, 0.5, 0.2887]], "relaxed_in": "r²SCAN", "starting_structure": "a calculated one from the Alexandria database"}, "ground_state": {"method": "r²SCAN", "program": "our DFT code", "energy_above_hull_meV_per_atom": 0, "magnetic_order": "none"}, "run_times": {"this_property": ["Our DFT code, r²SCAN single point with Bader charges (8 atoms, 300 k-points): 37 s on 4 vCPUs (Intel Xeon)."]}}